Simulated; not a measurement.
{"formula": "La6MgCu", "space_group": "I4/mmm", "property": "orbital make-up of the electronic states", "method": {"name": "r²SCAN, with Löwdin's projections of the states", "program": "our DFT code", "known_error": "In our tests on 61 crystals, our DFT code and VASP agreed within 0.05 eV on a centre and 1 point on a share nine times in ten, but another choice of orbitals often changes a share by 10 to 60% of itself, and typically moves a centre by 0.1 eV, or by 0.3 for an early metal's d and 0.7 for a metal's p."}, "notes": ["Our DFT code projects the states on free atoms' orbitals, made orthogonal by Löwdin's method, and our own script averages over energy, so counts and shares are approximate.", "A shell's centre is the mean energy of the middle 80% of its filled states, over all its element's atoms, and its marks are the means around their 10% and 90% points. Its count includes its share of the bonds, so a formally empty shell has one too.", "Energies are from the Fermi level, and states are counted down to −12 eV, or −17 for La 5d. A shell may have gaps between its marks, so its centre is a mean and needn't be a level. Weight in a distant band can pull a mark far out, and the centre too.", "Densities of states are of both spins, and are converged to about 5%, except beside narrow peaks and in dips. Those at the Fermi level are averaged over about 0.1 eV, so beside a steep edge they take in its tail.", "The rest of the states lies in shells that aren't named, such as most elements' outer s, or in no orbital, as between the atoms. Most metals' empty p shells aren't projected on, so their neighbours' counts and shares take in part of that weight.", "The d shell of La is wide enough to take in part of the neighbours' states, so its weight in the filled states and at the Fermi level can be too high.", "The f shell of La is empty in the free atom, so its count is mixed in from other states, and its weight in the filled states and at the Fermi level depends much on the projection.", "The remaining notes are on the crystal's structure and ground state.", "r²SCAN can give a metal moments that are too large, or that the real one lacks, and can choose the wrong order."], "structure": {"cell": {"a": 5.418, "c": 18.082}, "sites": [["La", "4e", 0, 0, 0.2479], ["La", "8g", 0, 0.5, 0.105], ["Mg", "2a", 0, 0, 0], ["Cu", "2b", 0, 0, 0.5]], "relaxed_in": "r²SCAN", "starting_structure": "a calculated one from the Alexandria database"}, "values": {"filled_shells": {"La 5d": {"electrons_per_atom": 2.4, "centre_eV": -1.03, "lower_mark_eV": -2.5, "upper_mark_eV": -0.2}, "La 4f": {"electrons_per_atom": 0.1, "centre_eV": -0.69, "lower_mark_eV": -2.0, "upper_mark_eV": -0.1}, "Cu 3d": {"electrons_per_atom": 9.7, "centre_eV": -2.62, "lower_mark_eV": -2.8, "upper_mark_eV": -2.4}}, "states_at_the_fermi_level_per_eV_per_atom": 1.01, "mean_states_per_eV_per_atom_in_ranges_from_the_fermi_level": {"−1.5 to 0 eV": 1.2, "−0.3 to 0 eV": 1.0, "0 to 0.3 eV": 0.89, "0 to 1.5 eV": 1.36}, "shares_at_the_fermi_level_percent": {"La 5d": 75, "La 4f": 7, "Cu 3d": 2, "the rest": 15}, "states_at_the_fermi_level_per_eV_per_atom_of_its_element": {"La 5d": 1.01, "La 4f": 0.1, "Cu 3d": 0.18}}, "ground_state": {"method": "r²SCAN", "program": "our DFT code", "energy_above_hull_meV_per_atom": 59, "magnetic_order": "antiferromagnetic"}, "notes_on_the_results": {"notes": ["Within 1.5 eV of the Fermi level the density of states, per eV and atom and averaged over about 0.1 eV, is highest (2.71) at the upper end of that range. Within 1.5 eV of the Fermi level it is lowest (0.85) at +0.20 eV."]}, "run_times": {"this_property": ["Our DFT code, r²SCAN single point with density of states, 2 runs (16 atoms, 147 k-points, 576-point k-mesh for the density of states, spin-polarised): 2.4 to 3.6 min each on 16 vCPUs (AMD EPYC)."]}}